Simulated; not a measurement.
{"film": "amorphous Ga–Zn oxide (Ga:Zn = 1:5)", "defect": "one added H", "method": "Plane-wave PAW DFT in VASP 6.6.1, with the potentials In_d, Ga_d_GW, Zn, O and H, at 450 eV, in a periodic amorphous cell of about 72 metal atoms, made self-consistent at the one k-point (¼, ¼, ¼). Each run begins with a rough one in PBEsol, which in a charged cell gives a BRMIX warning, as it starts from neutral atoms. Every run is a single point at a structure that r²SCAN relaxed in our DFT code, in a cell that a learned potential had quenched. A defect's structure is a minimum from a search about one site. It needn't be the lowest there, nor its charge the stable one. The cell has one defect for about 100 O, and a uniform background cancels any charge. Its O are matched to the perfect film's by the least movement, which also names any vacant site, and a distance from the defect is from the nearest of that site and its H. r²SCAN and LAK are meta-GGAs, and HSE06 is a screened hybrid. A quadrupole coupling, as NMR sees it, is C_Q = eQV_zz/h, where V_zz is the largest principal value in size of the electric field gradient at the nucleus, with the atoms at rest and no spin. η is that tensor's asymmetry, from 0 to 1, and near 1 the sign of C_Q means little. Q is 2.85783 for ²H, −25.58 for ¹⁷O, 772 for ¹¹⁵In, 107 for ⁷¹Ga and 122 for ⁶⁷Zn, in mb (Pyykkö, Mol. Phys. 116, 1328, 2018), the last good to 8%. The cores are frozen, so their polarisation is left out. The atoms described are any H, any hydroxyl's O, the nearest metal to any H on metal and, where electrons are trapped, the nearby metal or pair of metals whose spheres gain most s electrons in r²SCAN. Beside an H, those must also match the metals that hold the electrons in our DFT code. If that leaves no O or no metal, the most changed one is added, which is that within 4 Å whose 1s level the defect moves most, up or down. In, Ga and Zn count as bonded to O within 2.65, 2.35 and 2.5 Å, and to H within 2.45, 2.2 and 2.25, and H to O within 1.3.", "film's_making": "The film is modelled by 7 cubic, periodic and stoichiometric cells of 150 atoms, with no surface and no hydrogen of their own. A learned potential cooled each from a melt, at 30 K/ps from 1,900 to 700 K, at no pressure. Most compositions were cooled more slowly, but those like this one then tend to crystallise. 1 more of this film's cells was dropped for beginning to crystallise. r²SCAN relaxed the cells to zero pressure, though a cube keeps a shear stress of about 1 GPa, and aged them: it put a vacancy (neutral, and +2) or a proton at each O, or a hydride beside each metal atom, relaxed, undid that and relaxed again, and kept any form that was over 0.04 eV lower with no O–O or metal–metal bond. A wider search can still find lower ones. A sputtered or ALD film isn't made so, and its structure may differ.", "known_errors": "Against PySCF's r²SCAN with all electrons in 11 small molecules, the gradients at In, Ga and Zn were on average 10 to 12% too small with the usual potentials, and 2 to 4% with semicore ones, which free the next s and p shells. With either they were about 4% too small at O, and 3% too large at H. In four cells of amorphous InGaZnO₄, semicore potentials raised In's by 10%, Ga's by 9% and Zn's by 4%. No value here is corrected for that. In five defects' cells with the usual potentials, a cutoff of 600 eV or four k-points moved an element's in r²SCAN by under 1% on average. No larger cell was tried, and no second code has repeated a film.", "lab_check": "Against seven measured couplings of Zn, Ga and O in crystalline oxides and hydroxides, r²SCAN's median miss was 20%, which misses our bar of 15%, LAK's 20% and HSE06's 18%. r²SCAN's were 20 to 26% too small at three Ga, 43% at the one Zn, and up to 17% too large at three O. With semicore potentials, which we tried afterwards, its median miss was 18%. We found none at In or H, or in a film.", "series": "Quadrupole couplings: added H atoms in amorphous Ga–Zn oxide (Ga:Zn = 1:5)", "cell": {"name": "cell 2, site 142", "atoms_with_no_defect": "Ga12 Zn60 O78", "side_Å": 12.43, "film's_density_g/cm³": 5.27}, "charge": "−1", "hydrogen_is": "a hydroxyl", "atoms_within_4_Å_of_the_defect_or_described_below,_by_their_numbers_in_this_cell,_xyz_in_Å": "H 150: 0.00 0.00 0.00; O 95: 0.46 -0.22 0.84; O 134: -0.36 0.39 -1.91; Zn 70: -2.19 0.42 -0.67; Zn 60: -1.72 -1.02 1.32; Ga 5: 1.34 1.33 1.58; Zn 38: 2.39 -0.79 0.17; Zn 47: 1.29 1.54 -1.63; O 86: 1.25 2.50 0.12; Zn 29: -0.34 -1.31 -2.82; O 138: 2.83 0.33 -1.41; O 139: -1.85 2.41 -1.04; O 142: -0.43 -2.79 -1.59; O 143: 2.94 0.46 1.55; Zn 21: -2.19 -2.46 -0.68; Zn 67: -0.50 3.49 -0.01; Zn 36: 1.02 -3.48 -0.49; O 78: 2.58 -2.63 0.24; O 125: -1.74 -3.06 1.15; Zn 59: -1.11 1.88 -2.99; O 77: 0.68 2.14 3.08; O 137: -1.89 -1.16 3.22", "about_this_form": ["In r²SCAN this form's highest filled level lies over the conduction edge or within 0.3 eV of it, so in a larger cell the band may take its electrons.", "Its H is bonded as at charge +1, and metals nearby trap the two further electrons. Except in Ga-rich films with no In, such forms nearly always lie over their site's form at +1 in HSE06, even with the Fermi level at the conduction edge.", "The film doesn't go back once this defect is undone, so its changes include a lasting rearrangement."], "nuclei": [{"nucleus": "²H of atom 150", "is": "a hydroxyl's H", "neighbours_(and_how_many_O_each_metal_has)": "nearest O at 0.979 and 1.99 Å; its O has Ga at 1.93 Å (4 O), Zn at 2.12 Å (4 O), Zn at 2.37 Å (3 O)", "C_Q_MHz": {"r²SCAN": 0.25, "LAK": 0.249, "HSE06": 0.251}, "η": {"r²SCAN": 0.02, "LAK": 0.03, "HSE06": 0.02}}, {"nucleus": "¹⁷O of atom 95", "is": "a hydroxyl's O", "neighbours_(and_how_many_O_each_metal_has)": "Ga at 1.93 Å (4 O), Zn at 2.12 Å (4 O), Zn at 2.37 Å (3 O); H at 0.979 Å", "from_the_defect_Å": 0.98, "in_the_perfect_film": "Ga at 1.83 Å (4 O), Zn at 1.93 Å (4 O), Zn at 1.98 Å (4 O)", "moved_from_there_Å": 0.9, "in_the_perfect_film_in_r²SCAN": {"C_Q_MHz": -4.41, "η": 0.71}, "C_Q_MHz": {"r²SCAN": -5.13, "LAK": -5.43, "HSE06": -5.18}, "η": {"r²SCAN": 0.29, "LAK": 0.3, "HSE06": 0.29}}, {"nucleus": "⁶⁷Zn of atom 70", "is": "a metal with a share of the trapped electrons", "neighbours": "O at 2.05, 2.07 and 2.21 Å; nearest metal Zn at 2.50 Å", "from_the_defect_Å": 2.33, "in_the_perfect_film": "O at 1.96, 1.98, 1.98 and 2.00 Å; nearest metal Zn at 2.73 Å", "moved_from_there_Å": 0.63, "s_electrons_gained_in_r²SCAN": 0.1, "in_the_perfect_film_in_r²SCAN": {"C_Q_MHz": -15.6, "η": 0.8}, "C_Q_MHz": {"r²SCAN": 21.6, "LAK": 22.2, "HSE06": 22.6}, "η": {"r²SCAN": 0.74, "LAK": 0.78, "HSE06": 0.82}}, {"nucleus": "⁶⁷Zn of atom 60", "is": "a metal with a share of the trapped electrons", "neighbours": "O at 1.91, 2.05 and 2.37 Å; nearest metal Zn at 2.50 Å", "from_the_defect_Å": 2.4, "in_the_perfect_film": "O at 1.88, 1.93, 2.02 and 2.08 Å; nearest metal Zn at 2.73 Å", "moved_from_there_Å": 0.27, "s_electrons_gained_in_r²SCAN": 0.09, "in_the_perfect_film_in_r²SCAN": {"C_Q_MHz": 31.0, "η": 0.45}, "C_Q_MHz": {"r²SCAN": -31.3, "LAK": -32.1, "HSE06": -33.6}, "η": {"r²SCAN": 0.91, "LAK": 0.9, "HSE06": 0.86}}], "other_atoms_within_4_Å": {"columns": "the atom (and its neighbours), its distance from the defect in Å, C_Q in MHz in the perfect film in r²SCAN, the same here in r²SCAN, LAK and HSE06, and η here in r²SCAN", "rows": ["O 134 (Zn4) 1.99 -1.61 -1.61 -1.51 -1.69 0.70", "Ga 5 (4 O) 2.46 10.4 19.9 20.2 20.6 0.75", "Zn 38 (4 O, was 3 O) 2.52 58.9 -28.3 28.6 -29.4 0.99", "Zn 47 (4 O) 2.58 -14.2 -14.0 -14.1 -14.3 0.50", "O 86 (GaZn3) 2.80 1.38 -1.83 -1.76 -1.92 0.88", "Zn 29 (4 O) 3.13 17.2 18.7 19.0 18.9 0.05", "O 138 (GaZn3) 3.18 -3.29 -3.44 -3.32 -3.56 0.74", "O 139 (GaZn3) 3.21 -1.46 1.42 1.29 1.57 0.50", "O 142 (Zn4) 3.24 -1.88 -1.85 -1.74 -1.92 0.99", "O 143 (GaZn2) 3.35 4.71 3.50 -3.30 3.65 0.97", "Zn 21 (4 O) 3.36 22.2 31.3 31.5 30.8 0.11", "Zn 67 (4 O) 3.53 -17.1 -16.0 -16.1 -16.6 0.70", "Zn 36 (4 O) 3.66 27.0 29.2 29.7 29.7 0.34", "O 78 (Zn4) 3.70 1.48 -1.20 -1.15 1.24 0.96", "O 125 (Zn4) 3.70 1.78 -2.39 -2.19 -2.42 0.58", "Zn 59 (4 O) 3.70 -30.4 -28.6 -29.1 -30.0 0.34", "O 77 (GaZn3) 3.81 -2.34 -2.69 -2.54 -2.85 0.30", "O 137 (GaZn2) 3.91 5.15 5.03 4.62 5.24 0.63"]}, "run_times": ["r²SCAN ground state, with core levels and field gradients, in VASP, 2 runs (150 to 151 atoms): 394 to 541 s each on 16 vCPUs (AMD EPYC).", "LAK ground state, with core levels and field gradients, in VASP (151 atoms): 433 s on 16 vCPUs (Intel Xeon).", "HSE06 ground state, with core levels and field gradients, in VASP (151 atoms): 2,673 s on 16 vCPUs (AMD EPYC)."]}